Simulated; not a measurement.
{"material": "Pt₃Ga on AlAs(110)", "family": "metallic compounds on III–V and II–VI semiconductors", "design": {"semiconductor": "AlAs", "face": "(110)", "contact": "Pt3Ga"}, "name": "Pt₃Ga on AlAs(110)", "semiconductor": "AlAs", "semiconductor_face": "(110)", "contact": "Pt3Ga", "contact_structure": "relaxed from COD 1523390", "contact_space_group": "P4/mbm", "spin": "none, so any magnetic order is left out", "terminating_element": null, "segregated_element": null, "method": "Periodic cells of alternating semiconductor and contact, each with two interfaces and its own orientation of the contact, which takes the strain. The learned potential PET-MAD chose each cell's endings and arrangement. Our DFT code then relaxed all but the semiconductor's middle in r²SCAN (PAW, 480 eV). A barrier joins r²SCAN's Fermi level to the bulk's HSE06 band edges through the electrostatic potential in that middle, with spin–orbit coupling in the valence edge. It and the interface energy are means of the cell's two interfaces. The interface energy is against the bulk semiconductor and the strained contact, whose strain energy is the learned potential's, at the chemical potentials given, which are in the middle of any range that is left free, and against the pure element for any added atoms. That with no reservoir has each cell at the potentials that favour it least, of those that the two crystals allow. A relaxation has settled once its forces are under 0.12 eV/Å and the next step promises under 0.03 eV, or once they are under 0.35 eV/Å and two steps have gained under 0.03 eV.", "check_against_measurements": {"summary": "This method failed its comparison with measurements on such contacts. Against 47 published barriers of cleanly laid contacts on III–V crystals, nearly all pure metals and two on an antimony-covered face, it was 0.30 eV off (root mean square), and 0.19 eV too low on average. The difference between two contacts on one crystal was 0.22 eV off, which is worse than the 0.17 eV of predicting none, though the difference between two semiconductors under one metal did beat that. These compounds, the ordered alloys and interface energies are unchecked. So these values are this method's, and aren't known to be a real contact's.", "properties": {}}, "notes": ["arsenic's chemical potential is against its layers as r²SCAN relaxed them, which lie much further apart than in grey arsenic", "every interface is clean and at 0 K; the search lets the outer 3 to 4 Å of each crystal mix, which for a reactive metal can take up most or all of the contact, as that may be only 11 Å thick", "the search is short and can miss the lowest arrangement, and the barriers have no image lowering or band bending", "the k-mesh is shifted to leave out the zone's centre, so states at a band's very edge aren't sampled; a negative barrier means that the Fermi level lies in the band, and its size is rough", "VASP supplied the band edges' small steps from the k-mesh to the true extrema, and the spin–orbit shift"], "caution": "Some of these results are doubtful; see the notes after them.", "electron_barrier_eV": 0.72, "hole_barrier_eV": 1.27, "hse06_band_gap_eV": 1.99, "interface_energy_J_per_m2": 0.23, "interface_energy_with_no_reservoir_J_per_m2": 0.64, "values_are": "means over the cells", "cells_without_a_result": 0, "barrier_standard_error_eV": 0.16, "barrier_standard_error_is": "from these cells' scatter", "chemical_potentials_against_the_elements_eV": {"Al": -0.63, "As": -0.63, "Pt": -0.32, "Ga": -0.96}, "cells": [{"contact_face": "(100)", "contact_strains_percent": [3.2, 1.5], "area_angstrom2": 45.6, "formula": "Al26As24Ga10Pt32", "electron_barrier_eV": 1.02, "hole_barrier_eV": 0.97, "interface_energy_J_per_m2": 0.09, "rough_electron_barriers_at_the_semiconductors_upper_and_lower_faces_from_the_field_in_its_middle_eV": [0.97, 1.08], "k_mesh": [6, 4, 1], "largest_force_eV_per_angstrom": 0.056, "relaxation_settled": true, "thickest_mixed_layer_angstrom": 0.0, "contact_atoms": 42, "contact_atoms_over_3.6_angstrom_from_the_semiconductors": 26, "structure_from_the_learned_potential": {"lattice_angstrom": [[0.0, 5.676, 0.0], [-8.028, 0.0, 0.0], [1.997, -2.384, 38.889]], "species": ["Pt", "Pt", "Pt", "Pt", "Ga", "Ga", "Pt", "Pt", "Pt", "Al", "Al", "Al", "Al", "As", "As", "Al", "As", "As", "Al", "Al", "As", "Al", "As", "Al", "As", "Al", "As", "Al", "As", "Al", "As", "Al", "As", "Al", "As", "Al", "As", "Al", "As", "Al", "As", "Al", "As", "Al", "As", "Al", "As", "As", "As", "Al", "Al", "Al", "Al", "As", "As", "As", "As", "Al", "Al", "Pt", "Pt", "Pt", "Pt", "Pt", "Pt", "Pt", "Ga", "Ga", "Pt", "Pt", "Pt", "Pt", "Ga", "Ga", "Pt", "Pt", "Pt", "Pt", "Pt", "Pt", "Pt", "Ga", "Ga", "Pt", "Pt", "Pt", "Pt", "Pt", "Ga", "Ga", "Pt", "Pt"], "cartesian_positions_angstrom": [[-1.928, 5.272, -14.582], [-5.901, 5.57, -14.174], [-6.067, 2.72, -14.011], [-1.898, 2.491, -13.906], [-7.932, 1.165, -13.142], [-4.064, 1.391, -13.071], [-4.039, 4.1, -12.575], [-7.94, 4.325, -12.521], [-2.123, 0.25, -11.936], [-6.028, 3.208, -11.563], [-1.926, 3.263, -11.547], [-3.989, 5.535, -10.304], [0.042, 5.564, -10.273], [-5.976, 1.341, -9.988], [-1.868, 1.512, -9.805], [-6.02, 2.807, -8.024], [-4.045, 4.303, -8.099], [-8.003, 4.282, -8.088], [-2.029, 2.965, -7.892], [-4.014, 0.0, -6.021], [-6.021, 1.419, -6.021], [0.0, 0.0, -6.021], [-2.007, 1.419, -6.021], [-2.007, 2.838, -4.014], [-4.014, 4.257, -4.014], [-6.021, 2.838, -4.014], [0.0, 4.257, -4.014], [0.0, 0.0, -2.007], [-2.007, 1.419, -2.007], [-4.014, 0.0, -2.007], [-6.021, 1.419, -2.007], [-6.021, 2.838, 0.0], [0.0, 4.257, 0.0], [-2.007, 2.838, 0.0], [-4.014, 4.257, 0.0], [-4.014, 0.0, 2.007], [-6.021, 1.419, 2.007], [0.0, 0.0, 2.007], [-2.007, 1.419, 2.007], [-2.007, 2.838, 4.014], [-4.014, 4.257, 4.014], [-6.021, 2.838, 4.014], [0.0, 4.257, 4.014], [0.0, 0.0, 6.021], [-2.007, 1.419, 6.021], [-4.014, 0.0, 6.021], [-6.021, 1.419, 6.021], [-4.006, 4.214, 7.973], [-0.012, 4.235, 8.007], [-6.028, 2.851, 8.036], [-2.005, 2.804, 8.073], [-4.047, 5.721, 9.861], [-8.003, 5.746, 9.911], [-6.013, 1.511, 10.089], [-2.023, 1.397, 10.133], [-4.737, 4.573, 11.926], [-7.402, 4.617, 12.039], [-5.978, 1.82, 12.656], [-2.063, 1.694, 12.668], [-1.926, 4.751, 12.939], [-0.032, 2.875, 13.51], [-3.965, 3.107, 13.646], [-4.186, 0.393, 13.757], [-7.737, 5.917, 14.085], [-1.92, 1.847, 15.236], [-5.984, 2.005, 15.248], [-5.83, 4.697, 15.315], [-2.009, 4.876, 15.397], [-7.986, 3.672, 16.241], [-3.89, 3.354, 16.478], [-3.982, 0.506, 16.559], [-7.948, 0.801, 16.888], [-5.834, 1.883, 17.942], [-2.067, 1.857, 17.941], [-5.998, 4.713, 17.927], [-1.903, 4.736, 17.967], [-7.971, 2.94, 18.91], [-3.949, 3.266, 19.216], [-3.972, 0.437, 19.3], [-7.951, 5.802, 19.625], [-1.914, 1.885, 20.608], [-2.079, 4.744, 20.61], [-5.832, 4.692, 20.581], [-5.996, 1.904, 20.622], [-7.985, 3.655, 21.6], [-3.936, 3.358, 21.936], [-3.944, 0.54, 22.036], [-7.973, 0.852, 22.289], [-5.815, 1.873, 23.324], [-2.088, 1.864, 23.329], [-6.0, 4.752, 23.224], [-1.909, 4.758, 23.288]]}, "structure_relaxed_in_r2scan": {"lattice_angstrom": [[0.0, 5.676, 0.0], [-8.028, 0.0, 0.0], [1.992, -2.331, 38.896]], "species": ["Pt", "Pt", "Pt", "Pt", "Ga", "Ga", "Pt", "Pt", "Pt", "Al", "Al", "Al", "Al", "As", "As", "Al", "As", "As", "Al", "Al", "As", "Al", "As", "Al", "As", "Al", "As", "Al", "As", "Al", "As", "Al", "As", "Al", "As", "Al", "As", "Al", "As", "Al", "As", "Al", "As", "Al", "As", "Al", "As", "As", "As", "Al", "Al", "Al", "Al", "As", "As", "As", "As", "Al", "Al", "Pt", "Pt", "Pt", "Pt", "Pt", "Pt", "Pt", "Ga", "Ga", "Pt", "Pt", "Pt", "Pt", "Ga", "Ga", "Pt", "Pt", "Pt", "Pt", "Pt", "Pt", "Pt", "Ga", "Ga", "Pt", "Pt", "Pt", "Pt", "Pt", "Ga", "Ga", "Pt", "Pt"], "cartesian_positions_angstrom": [[-1.896, 5.227, -14.626], [-5.885, 5.579, -14.136], [-6.088, 2.728, -14.053], [-1.911, 2.453, -13.89], [-7.934, 1.128, -13.183], [-4.077, 1.384, -13.089], [-4.043, 4.074, -12.573], [-7.935, 4.306, -12.504], [-2.128, 0.241, -11.967], [-6.03, 3.171, -11.592], [-1.927, 3.276, -11.544], [-3.974, 5.538, -10.313], [0.028, 5.559, -10.282], [-5.98, 1.334, -9.993], [-1.879, 1.509, -9.823], [-6.017, 2.806, -8.026], [-4.043, 4.306, -8.102], [-8.004, 4.288, -8.088], [-2.025, 2.959, -7.897], [-4.014, 0.0, -6.021], [-6.021, 1.419, -6.021], [0.0, 0.0, -6.021], [-2.007, 1.419, -6.021], [-2.007, 2.838, -4.014], [-4.014, 4.257, -4.014], [-6.021, 2.838, -4.014], [0.0, 4.257, -4.014], [0.0, 0.0, -2.007], [-2.007, 1.419, -2.007], [-4.014, 0.0, -2.007], [-6.021, 1.419, -2.007], [-6.021, 2.838, 0.0], [0.0, 4.257, 0.0], [-2.007, 2.838, 0.0], [-4.014, 4.257, 0.0], [-4.014, 0.0, 2.007], [-6.021, 1.419, 2.007], [0.0, 0.0, 2.007], [-2.007, 1.419, 2.007], [-2.007, 2.838, 4.014], [-4.014, 4.257, 4.014], [-6.021, 2.838, 4.014], [0.0, 4.257, 4.014], [0.0, 0.0, 6.021], [-2.007, 1.419, 6.021], [-4.014, 0.0, 6.021], [-6.021, 1.419, 6.021], [-3.997, 4.222, 7.975], [-0.012, 4.243, 8.004], [-6.025, 2.866, 8.031], [-2.0, 2.797, 8.086], [-4.053, 5.745, 9.853], [-7.974, 5.756, 9.909], [-6.004, 1.548, 10.088], [-2.012, 1.39, 10.152], [-4.732, 4.59, 11.923], [-7.32, 4.608, 12.009], [-5.979, 1.816, 12.66], [-2.063, 1.732, 12.69], [-1.941, 4.725, 13.007], [-0.016, 2.918, 13.519], [-4.02, 3.152, 13.693], [-4.144, 0.426, 13.731], [-7.749, 5.938, 14.002], [-1.913, 1.859, 15.242], [-5.984, 1.932, 15.262], [-5.836, 4.69, 15.288], [-1.966, 4.876, 15.451], [-7.957, 3.629, 16.244], [-3.91, 3.275, 16.525], [-3.968, 0.429, 16.523], [-7.957, 0.757, 16.885], [-5.836, 1.894, 17.942], [-2.083, 1.832, 17.942], [-5.99, 4.683, 17.914], [-1.914, 4.727, 17.984], [-7.991, 2.923, 18.903], [-3.929, 3.323, 19.284], [-4.023, 0.506, 19.246], [-7.926, 5.803, 19.64], [-1.925, 1.864, 20.625], [-2.087, 4.76, 20.61], [-5.814, 4.682, 20.578], [-6.003, 1.904, 20.653], [-7.992, 3.65, 21.578], [-3.941, 3.292, 22.002], [-3.947, 0.455, 21.985], [-7.994, 0.816, 22.308], [-5.794, 1.85, 23.311], [-2.113, 1.84, 23.341], [-6.008, 4.756, 23.219], [-1.919, 4.741, 23.295]]}}, {"contact_face": "(001)", "contact_strains_percent": [3.2, -2.7], "area_angstrom2": 91.1, "formula": "Al58As55Ga24Pt86", "electron_barrier_eV": 0.67, "hole_barrier_eV": 1.32, "interface_energy_J_per_m2": 0.2, "rough_electron_barriers_at_the_semiconductors_upper_and_lower_faces_from_the_field_in_its_middle_eV": [0.76, 0.58], "k_mesh": [4, 2, 1], "largest_force_eV_per_angstrom": 0.073, "relaxation_settled": true, "thickest_mixed_layer_angstrom": 4.0, "contact_atoms": 110, "contact_atoms_over_3.6_angstrom_from_the_semiconductors": 66, "structure_from_the_learned_potential": {"lattice_angstrom": [[-8.028, 0.0, 0.0], [-4.014, -11.353, 0.0], [5.524, 5.461, 45.374]], "species": ["Ga", "Ga", "Ga", "Ga", "Ga", "Ga", "Pt", "Pt", "Pt", "Pt", "Pt", "Pt", "Pt", "Pt", "Al", "Pt", "Pt", "Pt", "Pt", "Pt", "Pt", "Pt", "Pt", "Pt", "Al", "As", "As", "Al", "Al", "Al", "As", "As", "Pt", "Pt", "As", "As", "Al", "Al", "As", "As", "Al", "Al", "Al", "Al", "Al", "Al", "As", "As", "As", "As", "Al", "As", "Al", "As", "Al", "As", "Al", "As", "Al", "As", "Al", "As", "Al", "As", "Al", "As", "Al", "As", "Al", "As", "Al", "As", "Al", "As", "Al", "As", "Al", "As", "Al", "As", "Al", "As", "Al", "As", "Al", "As", "Al", "As", "Al", "As", "Al", "As", "Al", "As", "Al", "As", "Al", "As", "Al", "As", "Al", "As", "Al", "As", "Al", "As", "As", "As", "As", "Al", "Al", "Al", "Al", "As", "Al", "Al", "As", "As", "As", "As", "Al", "Al", "As", "As", "Pt", "Al", "As", "As", "Al", "As", "Pt", "As", "Pt", "Pt", "Pt", "As", "Pt", "Pt", "Al", "Al", "Al", "Pt", "Pt", "Al", "Al", "Al", "Pt", "Pt", "Pt", "Pt", "Al", "Pt", "Pt", "Pt", "Pt", "Pt", "Pt", "Ga", "Ga", "Ga", "Ga", "Ga", "Ga", "Pt", "Pt", "Pt", "Pt", "Pt", "Pt", "Pt", "Pt", "Pt", "Pt", "Pt", "Pt", "Ga", "Ga", "Ga", "Ga", "Ga", "Ga", "Pt", "Pt", "Pt", "Pt", "Pt", "Pt", "Pt", "Pt", "Pt", "Pt", "Pt", "Pt", "Pt", "Pt", "Pt", "Pt", "Pt", "Pt", "Pt", "Pt", "Pt", "Pt", "Pt", "Pt", "Ga", "Ga", "Ga", "Ga", "Ga", "Ga", "Pt", "Pt", "Pt", "Pt", "Pt", "Pt", "Pt", "Pt", "Pt", "Pt", "Pt", "Pt"], "cartesian_positions_angstrom": [[-5.962, -6.08, -16.087], [-5.951, -2.058, -16.111], [-1.947, -2.105, -16.014], [-9.96, -9.775, -16.035], [-9.958, -6.043, -16.048], [-5.938, -9.773, -16.048], [-4.312, -4.124, -16.035], [-7.584, -4.096, -16.019], [-3.742, -7.936, -15.939], [-3.925, -0.176, -15.914], [-7.984, -0.25, -15.909], [-8.133, -7.919, -15.921], [-1.938, -4.11, -14.391], [-5.952, -7.917, -14.195], [-5.947, -4.033, -14.023], [-4.052, -2.315, -14.065], [-7.901, -2.343, -14.005], [-4.056, -5.946, -13.993], [-9.93, -7.719, -13.75], [-1.95, -0.329, -13.831], [-5.965, -0.341, -13.834], [-7.768, -5.824, -13.858], [-3.926, -9.76, -13.762], [-7.976, -9.756, -13.715], [-3.656, -4.019, -12.422], [-3.937, -0.626, -12.373], [-7.992, -0.61, -12.369], [-5.93, -9.607, -12.329], [-9.98, -9.679, -12.296], [-8.29, -3.904, -12.215], [-7.87, -7.561, -12.179], [-3.975, -7.552, -12.159], [-5.676, -5.448, -11.779], [-9.787, -5.812, -11.61], [-2.364, -3.679, -10.33], [-6.616, -3.724, -10.283], [-3.862, -5.724, -10.142], [-7.836, -5.831, -10.104], [-5.985, -9.986, -9.932], [-10.004, -9.997, -9.91], [-3.98, -0.027, -9.922], [-8.0, -0.031, -9.915], [-6.082, -2.89, -8.039], [-2.048, -2.866, -8.008], [-5.974, -8.478, -7.999], [-10.01, -8.465, -7.999], [-3.984, -7.039, -8.066], [-7.985, -7.094, -8.03], [-4.063, -1.491, -7.997], [-8.071, -1.475, -7.981], [-8.028, -5.676, -6.021], [-10.034, -9.934, -6.021], [-4.014, -5.676, -6.021], [-6.021, -9.934, -6.021], [-4.014, 0.0, -6.021], [-6.021, -4.257, -6.021], [0.0, 0.0, -6.021], [-2.007, -4.257, -6.021], [-6.021, -2.838, -4.014], [-8.028, -7.095, -4.014], [-2.007, -2.838, -4.014], [-4.014, -7.095, -4.014], [-6.021, -8.514, -4.014], [-4.014, -1.419, -4.014], [-10.034, -8.514, -4.014], [-8.028, -1.419, -4.014], [-4.014, 0.0, -2.007], [-6.021, -4.257, -2.007], [0.0, 0.0, -2.007], [-2.007, -4.257, -2.007], [-4.014, -5.676, -2.007], [-6.021, -9.934, -2.007], [-8.028, -5.676, -2.007], [-10.034, -9.934, -2.007], [-6.021, -8.514, 0.0], [-4.014, -1.419, 0.0], [-10.034, -8.514, 0.0], [-8.028, -1.419, 0.0], [-2.007, -2.838, 0.0], [-4.014, -7.095, 0.0], [-6.021, -2.838, 0.0], [-8.028, -7.095, 0.0], [-4.014, -5.676, 2.007], [-6.021, -9.934, 2.007], [-8.028, -5.676, 2.007], [-10.034, -9.934, 2.007], [0.0, 0.0, 2.007], [-2.007, -4.257, 2.007], [-4.014, 0.0, 2.007], [-6.021, -4.257, 2.007], [-2.007, -2.838, 4.014], [-4.014, -7.095, 4.014], [-6.021, -2.838, 4.014], [-8.028, -7.095, 4.014], [-10.034, -8.514, 4.014], [-8.028, -1.419, 4.014], [-6.021, -8.514, 4.014], [-4.014, -1.419, 4.014], [0.0, 0.0, 6.021], [-2.007, -4.257, 6.021], [-4.014, 0.0, 6.021], [-6.021, -4.257, 6.021], [-8.028, -5.676, 6.021], [-10.034, -9.934, 6.021], [-4.014, -5.676, 6.021], [-6.021, -9.934, 6.021], [-3.965, -7.241, 7.864], [-8.003, -7.092, 8.031], [-4.014, -1.41, 8.078], [-6.073, -2.743, 7.958], [-9.944, -8.578, 8.002], [-1.992, -2.777, 8.02], [-6.029, -8.55, 8.033], [-8.053, -1.283, 8.235], [-3.992, -5.81, 9.776], [-8.107, -5.487, 9.856], [-5.937, -4.324, 9.837], [-2.159, -4.215, 10.008], [-9.888, -9.988, 10.029], [-5.9, -9.598, 10.288], [-4.497, -0.776, 10.415], [-8.006, 0.124, 10.54], [-4.421, -7.8, 11.248], [-5.388, -2.901, 11.772], [-7.802, -10.294, 11.857], [-9.649, -8.412, 11.975], [-7.807, -2.462, 12.115], [-8.312, -6.206, 12.14], [-2.423, -3.58, 12.438], [-2.448, -0.985, 12.903], [-8.05, -0.219, 13.048], [-5.47, -6.688, 13.183], [-3.632, -8.792, 13.359], [-10.341, -6.328, 13.542], [-7.568, -8.023, 13.596], [-9.788, -10.63, 13.579], [-4.456, -4.29, 13.688], [-8.444, -4.224, 13.785], [-6.027, -9.951, 13.806], [-8.169, -2.168, 15.153], [-4.245, -2.288, 15.224], [-4.325, -6.558, 15.411], [-2.17, -0.653, 15.393], [-6.408, -4.527, 15.372], [-2.453, -4.527, 15.42], [-10.279, -8.136, 15.481], [-8.352, -9.842, 15.447], [-6.097, -0.68, 15.626], [-8.406, -6.282, 15.718], [-4.452, -9.677, 15.786], [-6.438, -8.053, 15.843], [-2.579, -2.717, 17.198], [-6.572, -2.81, 17.2], [-6.246, -6.076, 17.423], [-2.496, -6.144, 17.481], [-10.299, -9.795, 17.458], [-6.556, -10.037, 17.499], [-4.378, -0.51, 17.567], [-8.511, -0.475, 17.512], [-8.511, -4.399, 17.655], [-4.313, -8.018, 17.742], [-8.462, -8.054, 17.748], [-4.442, -4.323, 17.772], [-6.473, -0.578, 19.195], [-6.44, -8.098, 19.44], [-2.421, -4.28, 19.555], [-4.42, -10.0, 19.414], [-8.434, -6.181, 19.509], [-4.449, -2.371, 19.466], [-8.45, -10.056, 19.576], [-4.422, -6.21, 19.588], [-8.464, -2.412, 19.349], [-10.432, -8.101, 19.624], [-6.454, -4.28, 19.577], [-2.413, -0.583, 19.449], [-8.391, -8.08, 21.33], [-4.441, -4.264, 21.341], [-8.456, -0.525, 21.293], [-4.434, -0.543, 21.403], [-4.444, -8.143, 21.404], [-8.456, -4.25, 21.379], [-6.374, -9.997, 21.493], [-10.432, -6.179, 21.556], [-6.457, -2.284, 21.465], [-10.505, -10.134, 21.484], [-6.444, -6.236, 21.525], [-2.398, -2.386, 21.521], [-10.914, -8.131, 23.416], [-6.913, -4.292, 23.399], [-2.898, -0.508, 23.447], [-4.436, -10.462, 23.51], [-8.444, -6.665, 23.467], [-4.438, -2.874, 23.443], [-8.457, -9.532, 23.37], [-4.433, -5.743, 23.438], [-8.441, -1.949, 23.436], [-5.964, -0.526, 23.511], [-5.975, -8.11, 23.469], [-1.942, -4.3, 23.47], [-10.323, -9.931, 25.402], [-6.44, -6.183, 25.384], [-2.403, -2.38, 25.377], [-6.579, -9.956, 25.396], [-10.463, -6.23, 25.385], [-6.475, -2.435, 25.387], [-4.422, -0.467, 25.556], [-4.419, -8.004, 25.478], [-8.43, -4.287, 25.508], [-8.444, -8.105, 25.586], [-4.429, -4.312, 25.541], [-8.442, -0.592, 25.575], [-6.436, -0.522, 27.399], [-6.446, -8.07, 27.432], [-2.408, -4.286, 27.347], [-4.44, -9.949, 27.124], [-8.454, -6.188, 27.413], [-4.433, -2.415, 27.318], [-8.452, -9.964, 27.649], [-4.438, -6.152, 27.434], [-8.451, -2.415, 27.507], [-10.458, -8.065, 27.469], [-6.465, -4.299, 27.396], [-2.436, -0.514, 27.428]]}, "structure_relaxed_in_r2scan": {"lattice_angstrom": [[-8.028, 0.0, 0.0], [-4.014, -11.353, 0.0], [5.53, 5.468, 45.43]], "species": ["Ga", "Ga", "Ga", "Ga", "Ga", "Ga", "Pt", "Pt", "Pt", "Pt", "Pt", "Pt", "Pt", "Pt", "Al", "Pt", "Pt", "Pt", "Pt", "Pt", "Pt", "Pt", "Pt", "Pt", "Al", "As", "As", "Al", "Al", "Al", "As", "As", "Pt", "Pt", "As", "As", "Al", "Al", "As", "As", "Al", "Al", "Al", "Al", "Al", "Al", "As", "As", "As", "As", "Al", "As", "Al", "As", "Al", "As", "Al", "As", "Al", "As", "Al", "As", "Al", "As", "Al", "As", "Al", "As", "Al", "As", "Al", "As", "Al", "As", "Al", "As", "Al", "As", "Al", "As", "Al", "As", "Al", "As", "Al", "As", "Al", "As", "Al", "As", "Al", "As", "Al", "As", "Al", "As", "Al", "As", "Al", "As", "Al", "As", "Al", "As", "Al", "As", "As", "As", "As", "Al", "Al", "Al", "Al", "As", "Al", "Al", "As", "As", "As", "As", "Al", "Al", "As", "As", "Pt", "Al", "As", "As", "Al", "As", "Pt", "As", "Pt", "Pt", "Pt", "As", "Pt", "Pt", "Al", "Al", "Al", "Pt", "Pt", "Al", "Al", "Al", "Pt", "Pt", "Pt", "Pt", "Al", "Pt", "Pt", "Pt", "Pt", "Pt", "Pt", "Ga", "Ga", "Ga", "Ga", "Ga", "Ga", "Pt", "Pt", "Pt", "Pt", "Pt", "Pt", "Pt", "Pt", "Pt", "Pt", "Pt", "Pt", "Ga", "Ga", "Ga", "Ga", "Ga", "Ga", "Pt", "Pt", "Pt", "Pt", "Pt", "Pt", "Pt", "Pt", "Pt", "Pt", "Pt", "Pt", "Pt", "Pt", "Pt", "Pt", "Pt", "Pt", "Pt", "Pt", "Pt", "Pt", "Pt", "Pt", "Ga", "Ga", "Ga", "Ga", "Ga", "Ga", "Pt", "Pt", "Pt", "Pt", "Pt", "Pt", "Pt", "Pt", "Pt", "Pt", "Pt", "Pt"], "cartesian_positions_angstrom": [[-5.955, -6.003, -16.177], [-5.937, -2.106, -16.142], [-1.936, -2.14, -16.062], [-9.951, -9.865, -16.084], [-9.968, -5.95, -16.08], [-5.941, -9.889, -16.174], [-4.218, -4.113, -16.056], [-7.657, -4.067, -16.056], [-3.553, -7.914, -15.961], [-3.889, -0.24, -15.937], [-8.021, -0.287, -15.934], [-8.324, -7.889, -15.952], [-1.929, -4.094, -14.368], [-5.947, -8.026, -14.558], [-5.935, -4.03, -14.083], [-4.061, -2.334, -14.016], [-7.874, -2.356, -13.968], [-4.164, -5.96, -14.029], [-9.935, -7.629, -13.629], [-1.949, -0.279, -13.839], [-5.964, -0.332, -13.894], [-7.658, -5.885, -13.993], [-3.921, -9.734, -13.831], [-7.987, -9.725, -13.812], [-3.624, -4.085, -12.434], [-3.928, -0.57, -12.41], [-8.004, -0.572, -12.404], [-5.942, -9.329, -12.4], [-9.972, -9.654, -12.342], [-8.252, -4.076, -12.328], [-7.863, -7.425, -12.13], [-3.97, -7.476, -12.108], [-5.764, -5.446, -11.775], [-9.852, -5.822, -11.462], [-2.58, -3.756, -10.199], [-6.693, -3.73, -10.25], [-4.018, -5.718, -10.079], [-7.906, -5.791, -10.013], [-5.987, -9.958, -10.001], [-10.002, -9.995, -9.941], [-3.967, -0.008, -9.947], [-8.008, -0.007, -9.945], [-6.038, -2.872, -8.049], [-2.005, -2.844, -8.006], [-5.996, -8.52, -8.026], [-10.036, -8.478, -8.024], [-4.025, -7.07, -8.036], [-8.002, -7.118, -7.988], [-4.027, -1.467, -8.0], [-8.034, -1.453, -7.992], [-8.028, -5.676, -6.021], [-10.034, -9.934, -6.021], [-4.014, -5.676, -6.021], [-6.021, -9.934, -6.021], [-4.014, 0.0, -6.021], [-6.021, -4.257, -6.021], [0.0, 0.0, -6.021], [-2.007, -4.257, -6.021], [-6.021, -2.838, -4.014], [-8.028, -7.095, -4.014], [-2.007, -2.838, -4.014], [-4.014, -7.095, -4.014], [-6.021, -8.514, -4.014], [-4.014, -1.419, -4.014], [-10.034, -8.514, -4.014], [-8.028, -1.419, -4.014], [-4.014, 0.0, -2.007], [-6.021, -4.257, -2.007], [0.0, 0.0, -2.007], [-2.007, -4.257, -2.007], [-4.014, -5.676, -2.007], [-6.021, -9.934, -2.007], [-8.028, -5.676, -2.007], [-10.034, -9.934, -2.007], [-6.021, -8.514, 0.0], [-4.014, -1.419, 0.0], [-10.034, -8.514, 0.0], [-8.028, -1.419, 0.0], [-2.007, -2.838, 0.0], [-4.014, -7.095, 0.0], [-6.021, -2.838, 0.0], [-8.028, -7.095, 0.0], [-4.014, -5.676, 2.007], [-6.021, -9.934, 2.007], [-8.028, -5.676, 2.007], [-10.034, -9.934, 2.007], [0.0, 0.0, 2.007], [-2.007, -4.257, 2.007], [-4.014, 0.0, 2.007], [-6.021, -4.257, 2.007], [-2.007, -2.838, 4.014], [-4.014, -7.095, 4.014], [-6.021, -2.838, 4.014], [-8.028, -7.095, 4.014], [-10.034, -8.514, 4.014], [-8.028, -1.419, 4.014], [-6.021, -8.514, 4.014], [-4.014, -1.419, 4.014], [0.0, 0.0, 6.021], [-2.007, -4.257, 6.021], [-4.014, 0.0, 6.021], [-6.021, -4.257, 6.021], [-8.028, -5.676, 6.021], [-10.034, -9.934, 6.021], [-4.014, -5.676, 6.021], [-6.021, -9.934, 6.021], [-3.975, -7.228, 7.867], [-8.01, -7.091, 8.016], [-4.006, -1.405, 8.063], [-6.061, -2.75, 7.968], [-9.955, -8.582, 8.018], [-2.002, -2.788, 8.023], [-6.032, -8.552, 8.052], [-8.058, -1.292, 8.224], [-4.014, -5.807, 9.802], [-8.145, -5.49, 9.857], [-5.967, -4.33, 9.836], [-2.184, -4.21, 10.0], [-9.871, -10.048, 9.996], [-5.894, -9.595, 10.305], [-4.495, -0.801, 10.415], [-8.007, 0.132, 10.508], [-4.364, -7.834, 11.226], [-5.366, -2.9, 11.752], [-7.781, -10.354, 11.866], [-9.655, -8.435, 11.908], [-7.773, -2.462, 12.131], [-8.385, -6.295, 12.089], [-2.428, -3.645, 12.456], [-2.433, -1.005, 12.914], [-8.029, -0.204, 13.005], [-5.403, -6.715, 13.184], [-3.595, -8.791, 13.372], [-10.36, -6.254, 13.576], [-7.548, -8.019, 13.574], [-9.756, -10.614, 13.568], [-4.464, -4.28, 13.73], [-8.415, -4.22, 13.802], [-6.023, -9.955, 13.849], [-8.179, -2.213, 15.238], [-4.236, -2.315, 15.297], [-4.34, -6.59, 15.44], [-2.143, -0.663, 15.394], [-6.398, -4.484, 15.404], [-2.45, -4.521, 15.426], [-10.289, -8.127, 15.53], [-8.369, -9.801, 15.45], [-6.084, -0.689, 15.559], [-8.407, -6.288, 15.712], [-4.464, -9.635, 15.795], [-6.456, -8.064, 15.837], [-2.501, -2.746, 17.191], [-6.521, -2.756, 17.213], [-6.256, -6.094, 17.431], [-2.493, -6.129, 17.489], [-10.294, -9.856, 17.489], [-6.588, -10.055, 17.522], [-4.456, -0.464, 17.581], [-8.537, -0.432, 17.546], [-8.47, -4.395, 17.622], [-4.315, -8.007, 17.753], [-8.462, -8.072, 17.752], [-4.425, -4.324, 17.773], [-6.53, -0.562, 19.355], [-6.458, -8.094, 19.492], [-2.447, -4.275, 19.594], [-4.423, -9.948, 19.427], [-8.424, -6.151, 19.453], [-4.45, -2.321, 19.374], [-8.443, -10.088, 19.623], [-4.418, -6.222, 19.578], [-8.472, -2.444, 19.31], [-10.39, -8.091, 19.622], [-6.424, -4.273, 19.587], [-2.378, -0.572, 19.518], [-8.394, -8.069, 21.355], [-4.441, -4.234, 21.347], [-8.431, -0.522, 21.289], [-4.444, -0.574, 21.412], [-4.433, -8.129, 21.418], [-8.453, -4.237, 21.377], [-6.371, -9.986, 21.525], [-10.406, -6.186, 21.557], [-6.426, -2.34, 21.493], [-10.486, -10.059, 21.525], [-6.464, -6.214, 21.526], [-2.436, -2.391, 21.531], [-10.912, -8.111, 23.45], [-6.921, -4.301, 23.423], [-2.89, -0.518, 23.455], [-4.424, -10.465, 23.497], [-8.436, -6.682, 23.503], [-4.434, -2.896, 23.496], [-8.437, -9.529, 23.412], [-4.424, -5.725, 23.416], [-8.437, -1.93, 23.404], [-5.964, -0.524, 23.494], [-5.962, -8.089, 23.474], [-1.931, -4.298, 23.468], [-10.369, -9.956, 25.404], [-6.396, -6.168, 25.39], [-2.33, -2.382, 25.378], [-6.498, -9.971, 25.396], [-10.484, -6.196, 25.395], [-6.526, -2.409, 25.38], [-4.411, -0.439, 25.529], [-4.415, -8.017, 25.499], [-8.43, -4.255, 25.537], [-8.44, -8.131, 25.59], [-4.424, -4.35, 25.566], [-8.442, -0.576, 25.591], [-6.452, -0.532, 27.414], [-6.485, -8.06, 27.411], [-2.437, -4.264, 27.387], [-4.422, -9.917, 27.199], [-8.443, -6.147, 27.352], [-4.425, -2.372, 27.196], [-8.436, -10.002, 27.55], [-4.428, -6.205, 27.484], [-8.438, -2.429, 27.6], [-10.393, -8.065, 27.451], [-6.415, -4.276, 27.408], [-2.397, -0.524, 27.435]]}}, {"contact_face": "(001)", "contact_strains_percent": [3.2, -2.7], "area_angstrom2": 91.1, "formula": "Al52As52Ga24Pt84", "electron_barrier_eV": 0.47, "hole_barrier_eV": 1.52, "interface_energy_J_per_m2": 0.42, "k_mesh": [6, 2, 1], "largest_force_eV_per_angstrom": 0.064, "relaxation_settled": true, "thickest_mixed_layer_angstrom": 0.0, "contact_atoms": 108, "contact_atoms_over_3.6_angstrom_from_the_semiconductors": 76, "structure_from_the_learned_potential": {"lattice_angstrom": [[0.0, 5.676, 0.0], [-16.055, 0.0, 0.0], [2.661, -0.001, 43.864]], "species": ["Pt", "Pt", "Pt", "Pt", "Pt", "Pt", "Ga", "Ga", "Ga", "Ga", "Ga", "Ga", "Pt", "Pt", "Pt", "Pt", "Pt", "Pt", "Pt", "Pt", "Pt", "Pt", "Pt", "Pt", "As", "As", "Al", "Al", "Al", "Al", "As", "As", "As", "As", "As", "Al", "Al", "As", "Al", "Al", "Al", "Al", "Al", "As", "As", "Al", "As", "As", "Al", "As", "Al", "As", "Al", "As", "Al", "As", "Al", "As", "Al", "As", "Al", "As", "Al", "As", "Al", "As", "Al", "As", "Al", "As", "Al", "As", "Al", "As", "Al", "As", "Al", "As", "Al", "As", "Al", "As", "Al", "As", "Al", "As", "Al", "As", "Al", "As", "Al", "As", "Al", "As", "Al", "As", "Al", "As", "Al", "As", "Al", "As", "Al", "As", "As", "As", "Al", "As", "As", "Al", "Al", "Al", "Al", "Al", "As", "Al", "Al", "As", "As", "As", "As", "As", "Al", "Al", "Al", "Al", "As", "As", "Pt", "Pt", "Pt", "Pt", "Pt", "Pt", "Pt", "Pt", "Pt", "Pt", "Pt", "Pt", "Ga", "Ga", "Ga", "Ga", "Ga", "Ga", "Pt", "Pt", "Pt", "Pt", "Pt", "Pt", "Pt", "Pt", "Pt", "Pt", "Pt", "Pt", "Pt", "Pt", "Pt", "Pt", "Pt", "Pt", "Pt", "Pt", "Pt", "Pt", "Pt", "Pt", "Ga", "Ga", "Ga", "Ga", "Ga", "Ga", "Pt", "Pt", "Pt", "Pt", "Pt", "Pt", "Pt", "Pt", "Pt", "Pt", "Pt", "Pt", "Ga", "Ga", "Ga", "Ga", "Ga", "Ga", "Pt", "Pt", "Pt", "Pt", "Pt", "Pt", "Pt", "Pt", "Pt", "Pt", "Pt", "Pt", "Pt", "Pt", "Pt", "Pt", "Pt", "Pt"], "cartesian_positions_angstrom": [[-15.424, 4.74, -16.163], [-4.629, 4.707, -16.159], [-2.0, 1.941, -16.084], [-7.439, 1.881, -15.98], [-12.608, 1.89, -15.985], [-10.023, 4.751, -15.904], [-7.37, 4.702, -15.859], [-12.684, 4.763, -15.86], [-4.662, 1.927, -15.882], [-15.399, 1.921, -15.883], [-2.001, 4.734, -15.895], [-10.025, 1.884, -15.792], [-14.084, 0.449, -14.099], [-5.979, 0.434, -14.105], [-5.97, 3.322, -14.067], [-14.089, 3.336, -14.087], [-0.688, 0.511, -14.056], [-3.32, 0.506, -14.058], [-0.689, 3.33, -14.001], [-3.319, 3.321, -13.998], [-11.424, 3.258, -13.814], [-8.637, 3.248, -13.812], [-8.648, 0.439, -13.731], [-11.412, 0.45, -13.732], [-15.471, 4.768, -12.514], [-4.583, 4.763, -12.51], [-2.002, 1.914, -12.483], [-6.972, 1.869, -12.426], [-13.09, 1.891, -12.431], [-10.03, 1.895, -12.272], [-11.245, 4.634, -11.832], [-8.807, 4.626, -11.829], [-6.096, 1.476, -10.12], [-13.96, 1.482, -10.125], [-2.0, 1.297, -10.124], [-15.94, 5.646, -10.169], [-4.117, 5.644, -10.168], [-10.029, 1.502, -9.86], [-8.042, 5.741, -9.765], [-12.017, 5.744, -9.768], [-2.005, 2.797, -8.101], [-5.993, 2.817, -8.037], [-14.071, 2.818, -8.037], [0.005, 4.25, -8.12], [-4.014, 4.25, -8.119], [-10.033, 2.919, -7.912], [-12.074, 4.211, -7.938], [-7.99, 4.209, -7.936], [-12.041, 0.0, -6.021], [-14.048, 1.419, -6.021], [-8.028, 0.0, -6.021], [-10.034, 1.419, -6.021], [-4.014, 0.0, -6.021], [-6.021, 1.419, -6.021], [0.0, 0.0, -6.021], [-2.007, 1.419, -6.021], [-10.034, 2.838, -4.014], [-12.041, 4.257, -4.014], [-6.021, 2.838, -4.014], [-8.028, 4.257, -4.014], [-2.007, 2.838, -4.014], [-4.014, 4.257, -4.014], [-14.048, 2.838, -4.014], [0.0, 4.257, -4.014], [-8.028, 0.0, -2.007], [-10.034, 1.419, -2.007], [-4.014, 0.0, -2.007], [-6.021, 1.419, -2.007], [0.0, 0.0, -2.007], [-2.007, 1.419, -2.007], [-12.041, 0.0, -2.007], [-14.048, 1.419, -2.007], [-6.021, 2.838, 0.0], [-8.028, 4.257, 0.0], [-2.007, 2.838, 0.0], [-4.014, 4.257, 0.0], [-14.048, 2.838, 0.0], [0.0, 4.257, 0.0], [-10.034, 2.838, 0.0], [-12.041, 4.257, 0.0], [-4.014, 0.0, 2.007], [-6.021, 1.419, 2.007], [0.0, 0.0, 2.007], [-2.007, 1.419, 2.007], [-12.041, 0.0, 2.007], [-14.048, 1.419, 2.007], [-8.028, 0.0, 2.007], [-10.034, 1.419, 2.007], [-2.007, 2.838, 4.014], [-4.014, 4.257, 4.014], [-14.048, 2.838, 4.014], [0.0, 4.257, 4.014], [-10.034, 2.838, 4.014], [-12.041, 4.257, 4.014], [-6.021, 2.838, 4.014], [-8.028, 4.257, 4.014], [0.0, 0.0, 6.021], [-2.007, 1.419, 6.021], [-12.041, 0.0, 6.021], [-14.048, 1.419, 6.021], [-8.028, 0.0, 6.021], [-10.034, 1.419, 6.021], [-4.014, 0.0, 6.021], [-6.021, 1.419, 6.021], [-16.022, 4.208, 7.936], [-4.053, 4.212, 7.939], [-2.011, 2.922, 7.909], [-12.045, 4.249, 8.119], [-8.029, 4.252, 8.12], [-6.051, 2.821, 8.034], [-14.024, 2.817, 8.036], [-10.037, 2.796, 8.101], [-0.022, 5.746, 9.759], [-4.0, 5.753, 9.76], [-2.009, 1.506, 9.857], [-7.92, 5.648, 10.168], [-12.152, 5.643, 10.168], [-10.036, 1.295, 10.127], [-5.943, 1.486, 10.12], [-14.131, 1.476, 10.119], [-3.235, 4.65, 11.828], [-0.798, 4.649, 11.828], [-2.012, 1.891, 12.27], [-5.077, 1.892, 12.429], [-15.0, 1.87, 12.428], [-10.038, 1.917, 12.485], [-12.615, 4.771, 12.519], [-7.455, 4.773, 12.516], [-3.396, 0.456, 13.736], [-0.63, 0.445, 13.741], [-0.614, 3.25, 13.786], [-3.405, 3.261, 13.799], [-11.354, 3.325, 14.0], [-8.724, 3.333, 14.003], [-8.725, 0.516, 14.056], [-11.356, 0.513, 14.069], [-6.069, 3.343, 14.082], [-14.006, 3.327, 14.072], [-14.015, 0.438, 14.11], [-6.068, 0.456, 14.101], [-2.011, 1.891, 15.791], [-10.035, 4.735, 15.897], [-12.7, 1.934, 15.884], [-7.379, 1.926, 15.882], [-15.412, 4.701, 15.858], [-4.665, 4.766, 15.858], [-2.012, 4.74, 15.904], [-4.592, 1.899, 15.984], [-15.486, 1.89, 15.982], [-10.03, 1.95, 16.089], [-12.667, 4.707, 16.163], [-7.404, 4.741, 16.166], [-0.325, 5.786, 17.929], [-10.992, 5.834, 18.02], [-5.639, 5.842, 17.977], [-13.714, 0.854, 17.95], [-8.329, 0.864, 18.028], [-2.965, 0.817, 17.94], [-1.06, 2.986, 17.939], [-11.736, 2.948, 18.052], [-6.359, 2.949, 17.979], [-14.436, 3.637, 17.982], [-9.075, 3.671, 18.057], [-3.704, 3.686, 17.932], [-12.725, 4.76, 19.904], [-7.329, 4.743, 19.917], [-2.022, 4.737, 19.891], [-15.427, 1.881, 19.884], [-10.027, 1.896, 19.959], [-4.645, 1.918, 19.9], [-15.401, 4.752, 20.063], [-10.037, 4.765, 20.13], [-4.682, 4.728, 20.072], [-12.728, 1.868, 20.103], [-7.345, 1.926, 20.114], [-2.017, 1.909, 20.059], [-0.69, 3.309, 21.91], [-11.381, 3.315, 21.939], [-6.027, 3.306, 21.944], [-14.064, 3.329, 21.895], [-8.701, 3.341, 21.947], [-3.361, 3.33, 21.951], [-0.672, 0.461, 21.914], [-11.364, 0.477, 21.964], [-6.01, 0.471, 21.924], [-14.045, 0.49, 21.921], [-8.679, 0.491, 21.958], [-3.343, 0.494, 21.922], [-12.708, 1.935, 23.757], [-7.356, 1.903, 23.803], [-2.033, 1.872, 23.75], [-15.401, 4.741, 23.732], [-10.029, 4.732, 23.799], [-4.691, 4.757, 23.79], [-15.39, 1.902, 23.906], [-9.996, 1.917, 23.977], [-4.718, 1.88, 23.972], [-12.7, 4.736, 23.954], [-7.35, 4.738, 23.976], [-2.035, 4.752, 23.955], [-0.293, 5.825, 25.838], [-10.998, 5.838, 25.886], [-5.671, 5.788, 25.934], [-13.689, 0.863, 25.838], [-8.317, 0.811, 25.924], [-3.008, 0.852, 25.91], [-1.041, 2.946, 25.815], [-11.711, 2.949, 25.892], [-6.41, 2.98, 25.929], [-14.434, 3.662, 25.816], [-9.051, 3.687, 25.934], [-3.738, 3.634, 25.883]]}, "structure_relaxed_in_r2scan": {"lattice_angstrom": [[0.0, 5.676, 0.0], [-16.055, 0.0, 0.0], [2.668, -0.001, 43.81]], "species": ["Pt", "Pt", "Pt", "Pt", "Pt", "Pt", "Ga", "Ga", "Ga", "Ga", "Ga", "Ga", "Pt", "Pt", "Pt", "Pt", "Pt", "Pt", "Pt", "Pt", "Pt", "Pt", "Pt", "Pt", "As", "As", "Al", "Al", "Al", "Al", "As", "As", "As", "As", "As", "Al", "Al", "As", "Al", "Al", "Al", "Al", "Al", "As", "As", "Al", "As", "As", "Al", "As", "Al", "As", "Al", "As", "Al", "As", "Al", "As", "Al", "As", "Al", "As", "Al", "As", "Al", "As", "Al", "As", "Al", "As", "Al", "As", "Al", "As", "Al", "As", "Al", "As", "Al", "As", "Al", "As", "Al", "As", "Al", "As", "Al", "As", "Al", "As", "Al", "As", "Al", "As", "Al", "As", "Al", "As", "Al", "As", "Al", "As", "Al", "As", "As", "As", "Al", "As", "As", "Al", "Al", "Al", "Al", "Al", "As", "Al", "Al", "As", "As", "As", "As", "As", "Al", "Al", "Al", "Al", "As", "As", "Pt", "Pt", "Pt", "Pt", "Pt", "Pt", "Pt", "Pt", "Pt", "Pt", "Pt", "Pt", "Ga", "Ga", "Ga", "Ga", "Ga", "Ga", "Pt", "Pt", "Pt", "Pt", "Pt", "Pt", "Pt", "Pt", "Pt", "Pt", "Pt", "Pt", "Pt", "Pt", "Pt", "Pt", "Pt", "Pt", "Pt", "Pt", "Pt", "Pt", "Pt", "Pt", "Ga", "Ga", "Ga", "Ga", "Ga", "Ga", "Pt", "Pt", "Pt", "Pt", "Pt", "Pt", "Pt", "Pt", "Pt", "Pt", "Pt", "Pt", "Ga", "Ga", "Ga", "Ga", "Ga", "Ga", "Pt", "Pt", "Pt", "Pt", "Pt", "Pt", "Pt", "Pt", "Pt", "Pt", "Pt", "Pt", "Pt", "Pt", "Pt", "Pt", "Pt", "Pt"], "cartesian_positions_angstrom": [[-15.424, 4.742, -16.15], [-4.634, 4.71, -16.145], [-2.007, 1.936, -16.087], [-7.459, 1.889, -15.953], [-12.61, 1.887, -15.967], [-10.037, 4.776, -15.92], [-7.394, 4.69, -15.829], [-12.676, 4.758, -15.836], [-4.652, 1.924, -15.862], [-15.41, 1.91, -15.861], [-2.006, 4.729, -15.865], [-10.03, 1.861, -15.761], [-14.092, 0.472, -14.094], [-5.985, 0.433, -14.107], [-5.956, 3.308, -14.067], [-14.084, 3.345, -14.086], [-0.695, 0.508, -14.068], [-3.327, 0.516, -14.075], [-0.681, 3.309, -14.02], [-3.309, 3.318, -14.005], [-11.416, 3.236, -13.824], [-8.616, 3.242, -13.789], [-8.641, 0.447, -13.692], [-11.443, 0.444, -13.682], [-15.493, 4.757, -12.544], [-4.569, 4.752, -12.539], [-2.002, 1.908, -12.508], [-6.947, 1.871, -12.432], [-13.112, 1.908, -12.433], [-10.033, 1.904, -12.282], [-11.277, 4.601, -11.808], [-8.817, 4.614, -11.806], [-6.1, 1.474, -10.106], [-13.965, 1.486, -10.109], [-2.004, 1.291, -10.127], [-15.934, 5.652, -10.189], [-4.128, 5.647, -10.188], [-10.034, 1.503, -9.86], [-8.054, 5.752, -9.764], [-12.017, 5.756, -9.767], [-2.005, 2.798, -8.123], [-5.999, 2.822, -8.049], [-14.069, 2.824, -8.047], [0.004, 4.259, -8.113], [-4.016, 4.257, -8.112], [-10.036, 2.918, -7.931], [-12.071, 4.218, -7.927], [-7.998, 4.215, -7.926], [-12.041, 0.0, -6.021], [-14.048, 1.419, -6.021], [-8.028, 0.0, -6.021], [-10.034, 1.419, -6.021], [-4.014, 0.0, -6.021], [-6.021, 1.419, -6.021], [0.0, 0.0, -6.021], [-2.007, 1.419, -6.021], [-10.034, 2.838, -4.014], [-12.041, 4.257, -4.014], [-6.021, 2.838, -4.014], [-8.028, 4.257, -4.014], [-2.007, 2.838, -4.014], [-4.014, 4.257, -4.014], [-14.048, 2.838, -4.014], [0.0, 4.257, -4.014], [-8.028, 0.0, -2.007], [-10.034, 1.419, -2.007], [-4.014, 0.0, -2.007], [-6.021, 1.419, -2.007], [0.0, 0.0, -2.007], [-2.007, 1.419, -2.007], [-12.041, 0.0, -2.007], [-14.048, 1.419, -2.007], [-6.021, 2.838, 0.0], [-8.028, 4.257, 0.0], [-2.007, 2.838, 0.0], [-4.014, 4.257, 0.0], [-14.048, 2.838, 0.0], [0.0, 4.257, 0.0], [-10.034, 2.838, 0.0], [-12.041, 4.257, 0.0], [-4.014, 0.0, 2.007], [-6.021, 1.419, 2.007], [0.0, 0.0, 2.007], [-2.007, 1.419, 2.007], [-12.041, 0.0, 2.007], [-14.048, 1.419, 2.007], [-8.028, 0.0, 2.007], [-10.034, 1.419, 2.007], [-2.007, 2.838, 4.014], [-4.014, 4.257, 4.014], [-14.048, 2.838, 4.014], [0.0, 4.257, 4.014], [-10.034, 2.838, 4.014], [-12.041, 4.257, 4.014], [-6.021, 2.838, 4.014], [-8.028, 4.257, 4.014], [0.0, 0.0, 6.021], [-2.007, 1.419, 6.021], [-12.041, 0.0, 6.021], [-14.048, 1.419, 6.021], [-8.028, 0.0, 6.021], [-10.034, 1.419, 6.021], [-4.014, 0.0, 6.021], [-6.021, 1.419, 6.021], [-16.028, 4.216, 7.928], [-4.047, 4.219, 7.93], [-2.011, 2.918, 7.934], [-12.046, 4.258, 8.116], [-8.028, 4.26, 8.115], [-6.046, 2.825, 8.048], [-14.029, 2.822, 8.052], [-10.037, 2.797, 8.127], [-0.032, 5.752, 9.768], [-3.995, 5.757, 9.77], [-2.012, 1.504, 9.865], [-7.912, 5.652, 10.194], [-12.161, 5.647, 10.196], [-10.038, 1.291, 10.136], [-5.943, 1.486, 10.114], [-14.134, 1.474, 10.113], [-3.256, 4.607, 11.817], [-0.796, 4.62, 11.817], [-2.013, 1.903, 12.29], [-5.093, 1.909, 12.442], [-14.978, 1.872, 12.445], [-10.037, 1.91, 12.522], [-12.603, 4.756, 12.554], [-7.474, 4.763, 12.554], [-3.422, 0.447, 13.694], [-0.622, 0.45, 13.705], [-0.595, 3.244, 13.795], [-3.397, 3.238, 13.828], [-11.344, 3.32, 14.019], [-8.716, 3.313, 14.03], [-8.73, 0.51, 14.084], [-11.362, 0.52, 14.094], [-6.064, 3.348, 14.094], [-13.991, 3.31, 14.083], [-14.02, 0.435, 14.124], [-6.072, 0.475, 14.107], [-2.012, 1.867, 15.777], [-10.036, 4.728, 15.882], [-12.686, 1.929, 15.881], [-7.387, 1.915, 15.876], [-15.433, 4.691, 15.845], [-4.657, 4.759, 15.851], [-2.023, 4.772, 15.935], [-4.591, 1.891, 15.981], [-15.501, 1.889, 15.967], [-10.036, 1.944, 16.104], [-12.669, 4.71, 16.163], [-7.4, 4.74, 16.166], [-0.297, 5.799, 17.946], [-10.98, 5.832, 18.026], [-5.62, 5.848, 17.966], [-13.706, 0.856, 17.941], [-8.318, 0.856, 18.035], [-2.951, 0.826, 17.958], [-1.087, 2.985, 17.934], [-11.755, 2.955, 18.061], [-6.385, 2.948, 17.977], [-14.459, 3.634, 17.96], [-9.091, 3.676, 18.062], [-3.741, 3.671, 17.952], [-12.739, 4.753, 19.901], [-7.332, 4.755, 19.92], [-2.02, 4.736, 19.882], [-15.412, 1.902, 19.88], [-10.031, 1.899, 19.953], [-4.678, 1.901, 19.9], [-15.397, 4.742, 20.065], [-10.038, 4.765, 20.136], [-4.691, 4.73, 20.079], [-12.731, 1.859, 20.104], [-7.35, 1.927, 20.122], [-2.019, 1.915, 20.067], [-0.642, 3.366, 21.893], [-11.334, 3.365, 21.917], [-5.976, 3.366, 21.934], [-14.015, 3.287, 21.891], [-8.652, 3.291, 21.936], [-3.311, 3.276, 21.918], [-0.727, 0.52, 21.888], [-11.418, 0.527, 21.938], [-6.066, 0.531, 21.928], [-14.101, 0.447, 21.904], [-8.736, 0.442, 21.949], [-3.402, 0.439, 21.899], [-12.712, 1.939, 23.723], [-7.354, 1.911, 23.766], [-2.035, 1.859, 23.714], [-15.403, 4.744, 23.694], [-10.039, 4.735, 23.765], [-4.686, 4.751, 23.756], [-15.397, 1.903, 23.876], [-10.023, 1.905, 23.942], [-4.7, 1.9, 23.944], [-12.695, 4.746, 23.922], [-7.355, 4.739, 23.952], [-2.042, 4.748, 23.918], [-0.282, 5.825, 25.794], [-10.977, 5.849, 25.866], [-5.641, 5.804, 25.885], [-13.678, 0.856, 25.794], [-8.3, 0.822, 25.87], [-2.998, 0.853, 25.884], [-1.061, 2.953, 25.768], [-11.734, 2.948, 25.86], [-6.434, 2.981, 25.897], [-14.45, 3.668, 25.777], [-9.084, 3.675, 25.88], [-3.757, 3.636, 25.864]]}}], "notes_on_the_results": {"notes": ["in 1 of its 3 cells the two crystals have mixed, so the interface isn't abrupt: the barrier there is that of the mixed layer found, and not of the contact's own crystal and face, and the interface energy includes the heat of that reaction, as far as this thin cell and short search let it go", "the search could add or remove atoms at the chemical potentials given, as if from a reservoir, and the interface energy includes what that gained; had the two crystals been their only source, with pure elements left over, the same cells would give 0.64 J/m², or less if those elements reacted in turn"]}, "run_times": ["structure search with the learned potential PET-MAD, 3 runs (92 to 223 atoms): 547 to 1,379 s each on 16 vCPUs (AMD EPYC, Intel Xeon).", "r²SCAN relaxation in our DFT code (92 atoms): 97 s on 16 vCPUs (AMD EPYC).", "r²SCAN single point in our DFT code (92 atoms): 699 s on 16 vCPUs (Intel Xeon).", "r²SCAN relaxation in our DFT code, 2 runs (212 to 223 atoms): 581 to 663 s each on 60 vCPUs (AMD EPYC, Intel Xeon).", "r²SCAN single point in our DFT code, 2 runs (212 to 223 atoms): 234 to 509 s each on 60 vCPUs (Intel Xeon)."]}